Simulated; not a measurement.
{"formula": "Tl2Cd(TeO3)2", "space_group": "C2/m", "property": "band gap", "method": {"name": "HSE06, without phonons or spin–orbit coupling, but for the values that name the coupling", "program": "dft", "known_error": "In our tests on 150 semiconductors to which it gave 1 to 4 eV, HSE06 missed the measured gap by 0.3 eV on average, and was up to about 1 eV too narrow in ionic ones."}, "notes": ["HSE06's band edges were sought on its k-mesh, at points where the ground state's bands lie at or near their edges, and where its own levels pointed to a narrower gap. So a place that symmetry doesn't fix is usually taken from those bands, and is only rough.", "The change that spin–orbit coupling makes to the gap is from HSE06 made self-consistent with it.", "In our tests on 16 gaps under 4 eV, HSE06 with the coupling was 0.2 eV narrower than measured on average, and it can be 1 eV narrower in an ionic crystal.", "Coordinates of k are in the reciprocal axes of the conventional cell."], "values": {"band_gap_eV": 2.35, "gap_type": "indirect", "valence_top_at": "near k = (1, 0.22, 0)", "conduction_bottom_at": "zone-boundary point k = (1, 0, −0.5)", "least_direct_gap_eV": 2.74, "least_direct_gap_at": "near k = (0.98, 0, −0.16)", "band_gap_with_spin_orbit_eV": 2.27, "least_direct_gap_with_spin_orbit_eV": 2.66}, "structure": {"cell": {"a": 9.256, "b": 6.195, "c": 7.313, "beta": 109.64}, "sites": [["Tl", "4i", 0.205, 0, 0.6388], ["Cd", "2a", 0, 0, 0], ["Te", "4i", 0.4019, 0, 0.2374], ["O", "4i", 0.247, 0, -0.0028], ["O", "8j", 0.0324, 0.2719, 0.2291]], "relaxed_in": "r²SCAN+rVV10", "starting_structure": "a calculated one from the Alexandria database"}, "ground_state": {"method": "r²SCAN+rVV10", "program": "dft", "energy_above_hull_meV_per_atom": 85, "band_gap_eV": 1.84, "band_gap_with_spin_orbit_eV": 1.76, "magnetic_order": "none"}, "run_times": {"this_property": ["HSE06 single point with band energies, 2 runs (11 atoms): 9 s (18 k-points, bands at 3 k-points) and 23 s (48 k-points, bands at 5 k-points) on 16 vCPUs (Intel Xeon).", "HSE06+SOC single point with band energies (11 atoms, 18 k-points, bands at 3 k-points): 68 s on 16 vCPUs (Intel Xeon).", "Together these used 27 vCPU-minutes."]}}